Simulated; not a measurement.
{"material": "amorphous Sb₃₄Ge₁₂Se₅₄", "nominal_atomic_percent": {"Ge": 12.0, "Sb": 34.0, "Se": 54.0}, "how_its_cells_were_made": "A learned potential (a NEP) cooled 6 melts of about 100 atoms (starting temperature 1200 K) at 0.7 K/ps, under 0.3 GPa, and another, PET-MAD, annealed them. VASP, in r²SCAN+rVV10 without spin, then relaxed each glass's atoms and volume at 0 K. The melts were cooled under a load, which was chosen to bring six trial glasses near their measured densities. So fast a quench leaves more disorder than a real glass has, and the composition may really crystallise or unmix.", "cell": "Number 1 of 6. One cell's values scatter about the glass's.", "atoms_in_the_cell": {"Ge": 12, "Sb": 34, "Se": 54}, "structure": {"method": "A learned potential's quench, last relaxed in r²SCAN+rVV10 by our DFT code.", "cubic_cell_side_angstrom": 14.433, "positions_angstrom": {"Ge": [[0.57, 0.41, 1.6], [2.73, 13.89, 9.89], [9.03, 11.77, 2.92], [9.98, 11.47, 10.31], [1.35, 9.95, 4.9], [5.92, 4.95, 0.82], [0.55, 6.57, 5.06], [14.36, 2.68, 13.0], [7.36, 5.51, 2.9], [0.35, 4.85, 14.24], [8.51, 10.38, 14.26], [1.97, 3.08, 10.08]], "Sb": [[10.79, 3.41, 2.11], [10.87, 8.09, 7.75], [8.31, 6.64, 7.49], [12.81, 2.53, 10.73], [10.4, 12.31, 13.86], [10.99, 7.75, 11.58], [10.23, 12.1, 6.56], [12.79, 10.02, 11.89], [9.5, 4.8, 10.33], [6.14, 12.5, 11.04], [4.55, 9.08, 12.53], [1.88, 14.13, 5.66], [4.32, 7.79, 5.06], [8.28, 2.52, 13.21], [3.97, 10.73, 10.2], [8.12, 1.34, 4.24], [11.32, 8.49, 1.85], [4.07, 6.56, 8.84], [9.5, 0.87, 8.65], [13.32, 13.44, 9.18], [14.05, 3.89, 7.3], [0.3, 9.75, 9.8], [5.65, 9.99, 6.33], [5.41, 13.99, 7.25], [13.38, 11.74, 2.89], [9.63, 4.72, 5.72], [2.11, 2.98, 3.36], [4.28, 13.23, 13.14], [6.64, 8.07, 3.33], [2.62, 6.7, 1.75], [5.64, 4.4, 11.67], [0.28, 8.65, 13.57], [6.49, 14.06, 0.41], [4.63, 1.49, 3.99]], "Se": [[0.25, 11.99, 5.54], [0.39, 4.83, 9.74], [2.2, 2.25, 12.3], [3.66, 10.9, 14.12], [3.04, 12.6, 7.71], [0.2, 5.11, 2.15], [10.63, 3.36, 8.4], [11.26, 0.07, 6.89], [3.73, 13.49, 3.95], [1.74, 8.23, 11.41], [1.8, 4.65, 6.17], [4.08, 3.8, 9.3], [1.22, 1.25, 8.75], [5.31, 7.45, 1.0], [5.38, 0.37, 9.72], [12.79, 5.91, 6.21], [7.2, 3.95, 4.78], [8.47, 12.34, 8.45], [10.78, 1.99, 4.25], [14.27, 0.88, 3.77], [5.77, 1.89, 13.65], [12.21, 6.71, 9.51], [9.25, 8.17, 0.32], [8.46, 2.62, 1.47], [11.97, 11.22, 8.8], [5.42, 5.88, 6.78], [10.33, 9.97, 3.78], [7.11, 11.16, 1.61], [10.28, 13.43, 1.79], [3.36, 10.21, 3.78], [9.38, 9.05, 9.82], [2.56, 5.67, 13.78], [7.79, 5.17, 13.28], [8.32, 13.82, 13.01], [1.31, 8.37, 6.67], [8.02, 8.81, 6.04], [14.2, 9.28, 3.23], [0.93, 12.51, 1.37], [9.83, 5.8, 3.2], [7.67, 1.51, 6.86], [13.32, 1.07, 0.0], [2.51, 1.66, 1.07], [0.65, 12.21, 10.83], [5.58, 9.22, 8.8], [6.03, 6.68, 10.58], [11.79, 0.01, 11.01], [11.12, 3.83, 12.2], [13.2, 6.54, 13.44], [7.18, 9.99, 12.34], [8.13, 12.76, 4.86], [12.37, 10.48, 0.6], [7.5, 3.08, 10.3], [3.98, 4.85, 3.0], [4.17, 1.74, 6.54]]}}, "density": {"method": "The volume that VASP's r²SCAN+rVV10 gave after the learned potential's quench.", "known_error": "It was about 4% under the measured density in 32 chalcogenide glasses and films.", "g_per_cm3": 5.12}, "thermal_conductivity": {"method": "Calculated by the harmonic theory of Allen and Feldman, in r²SCAN+rVV10 without spin, by our plane-wave PAW DFT code. That relaxed the cell's atoms again at its volume, to 0.003 eV/Å, and found its force constants by perturbation theory, at 300 eV and Γ. They were interpolated to 4×4×4 wavevectors, with the long-ranged forces of the Born charges. A mode's diffusivity sums its couplings to the others by the heat flux, and we gave that sum's delta function a Gaussian's standard deviation of 0.36 meV, which is four spacings of the lower half of the modes. The modes have Bose–Einstein statistics, and the structure is frozen at every temperature. Anharmonicity, the long free paths of sound waves, any electrons' heat and a film's interfaces are left out.", "known_error": "It usually reads low, and it failed its check on changes. For about 35 chalcogenide glasses and films at room temperature, it gave a median of about 0.75 of the measured value, and 0.6 to 1.15 for eight in ten. Most bulk selenides read about 0.7, as did Ge₂Sb₂Te₅, the best-measured film, while one laboratory's films and two Te-rich glasses mostly read high. It followed the changes among bulk Ge–Ga–Se glasses, but among like tellurides it did worse than assuming none. Other temperatures are unchecked, and many such glasses soften or crystallise below 600 K.", "at_300_k_w_per_m_k": 0.176, "along_x_y_and_z_at_300_k_w_per_m_k": [0.163, 0.177, 0.188], "by_temperature_w_per_m_k": {"100 K": 0.159, "150 K": 0.169, "200 K": 0.173, "250 K": 0.175, "300 K": 0.176, "400 K": 0.177, "500 K": 0.178, "600 K": 0.178}}, "dielectric_response": {"method": "Perturbation theory in r²SCAN+rVV10 by our DFT code, on one shifted k-point, with the ions' part from the harmonic modes at Γ. One soft mode can dominate that part in a cell.", "known_error": "These weren't checked against measurements, and defect levels in a quenched cell's gap can inflate them. In 99 chalcogenide cells the electronic constant was a median 6% above that of a method in VASP, and the static one 9%.", "electronic_dielectric_constant": 11.4, "static_dielectric_constant": 31.2, "mean_born_charges_e": {"Ge": 2.37, "Sb": 2.61, "Se": -2.17}}, "run_times": ["r²SCAN+rVV10 relaxation, perturbation theory with a field and Allen–Feldman sums in our DFT code (100 atoms): 1,071 s on 16 vCPUs (AMD EPYC)."]}